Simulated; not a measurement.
{"formula": "K5Nb(CN)8", "space_group": "I-4", "property": "electric field gradients and quadrupole couplings", "method": {"name": "r²SCAN", "program": "dft", "known_error": "In our tests on 74 crystals, 83 quadrupole couplings of various elements lay typically 10% from the measured ones, and within 25% four times in five, though small ones can be far off."}, "notes": ["The gradients are for atoms at rest. Vzz is the tensor's principal value of largest size. A coupling is the size of eQVzz/h, for the isotope's tabulated quadrupole moment Q (Stone, IAEA, INDC(NDS)-0833, 2021). A site's number counts its element's sites in the structure's order.", "The remaining notes are on the crystal's structure and ground state.", "The gap in r²SCAN is typically 20 to 30% too narrow, by our tests."], "values": {"sites": {"K1": {"Vzz_1e21_V_per_m2": 2.36, "asymmetry": 0.0, "isotope": "39K", "quadrupole_coupling_size_MHz": 3.45, "highest_NQR_line_MHz": 1.72}, "K2": {"Vzz_1e21_V_per_m2": 1.5, "asymmetry": 0.34, "isotope": "39K", "quadrupole_coupling_size_MHz": 2.19, "highest_NQR_line_MHz": 1.12}, "Nb": {"Vzz_1e21_V_per_m2": 10.2, "asymmetry": 0.0, "Vzz_axis": "along c", "isotope": "93Nb", "quadrupole_coupling_size_MHz": 78.8, "highest_NQR_line_MHz": 13.1}, "C1": {"Vzz_1e21_V_per_m2": -6.44, "asymmetry": 0.08}, "C2": {"Vzz_1e21_V_per_m2": -6.36, "asymmetry": 0.11}, "N1": {"Vzz_1e21_V_per_m2": -7.62, "asymmetry": 0.07, "isotope": "14N", "quadrupole_coupling_size_MHz": 3.76, "highest_NQR_line_MHz": 2.89}, "N2": {"Vzz_1e21_V_per_m2": -7.7, "asymmetry": 0.25, "isotope": "14N", "quadrupole_coupling_size_MHz": 3.8, "highest_NQR_line_MHz": 3.1}}}, "structure": {"cell": {"a": 9.197, "c": 9.091}, "sites": [["K", "2a", 0, 0, 0], ["K", "8g", 0.1283, 0.2313, 0.6447], ["Nb", "2c", 0, 0.5, 0.25], ["C", "8g", 0.0341, 0.364, 0.0465], ["C", "8g", 0.0651, 0.274, 0.3077], ["N", "8g", 0.0471, 0.2963, 0.9387], ["N", "8g", 0.1006, 0.1536, 0.3303]], "relaxed_in": "r²SCAN", "starting_structure": "a measured one from the Crystallography Open Database"}, "ground_state": {"method": "r²SCAN", "program": "dft", "energy_above_hull_meV_per_atom": 141, "magnetic_order": "none"}, "notes_on_the_results": {"notes": ["By Löwdin's projections, Nb's d orbitals hold 4.16 electrons, and dxy + dx²−y² − (dxz + dyz)/2 − dz² is +0.66, with z along the axis of Vzz. These counts move charge from anions to cations, so they compare only between sites with like neighbours, and to about 0.03 electron. A positive imbalance makes Vzz more positive, but uneven p orbitals, which aren't counted, often outweigh it."]}, "run_times": {"this_property": ["r²SCAN single point with electric field gradients (22 atoms, 96 k-points): 19 s on 4 vCPUs (AMD EPYC).", "r²SCAN single point (22 atoms, 96 k-points): 26 s on 4 vCPUs (AMD EPYC).", "Together these used 3.0 vCPU-minutes."]}}